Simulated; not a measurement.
{"what": "The passage of one Au atom through monolayer h-BN with a single B vacancy, at 2% biaxial tension.", "series": ["Metals through monolayer h-BN with a single B vacancy, at 2% biaxial tension (the metal changes)", "Au through monolayer h-BN with a single B vacancy, under biaxial tension (the strain changes)"], "method": "Plane-wave PAW DFT in our DFT code, with a smooth cutoff about 510 eV, Gaussian smearing of 0.01 eV, a dipole correction and a search for lower electronic states at each minimum and top. Structures, and every value that names no other method, are from r²SCAN+rVV10 on Γ alone, at its own lattice constant. The values of HSE06+rVV10, rev-vdW-DF2, RPBE are single points at those structures, and not their own minima or saddles. HSE06's rVV10 has our DFT code's own fitted damping. RPBE has no dispersion. The periodic cell is neutral, with one guest, and the sheet free-standing, with no substrate, metal film or field. Energies are static, with no zero-point or thermal terms, and with collinear spin and no spin–orbit coupling.", "search": "The learned potential PET-MAD-S 1.6 proposed the structures: it dropped the atom on up to ten spots of each face (or of one, where they're alike) and put it at 16 random places in the sheet, all within 2.3 Å of the defect's middle, and relaxed 6 ways through, of which 1 had its minima relaxed in DFT. The minima and tops given here were then relaxed in r²SCAN+rVV10, with every atom free and the cell fixed, the tops by a climbing elastic band. The atom was also dropped into the widest channel in r²SCAN+rVV10 itself. The path is the lowest over all those hops, which may be joined through copies by symmetry. Hops that looked far lower than the highest weren't climbed. No path was tried on which the atom stays behind in place of one of the sheet's, so a lower route may exist.", "lab_check": "The barriers are unchecked, as we found no measured one for a metal's passage through a known opening. Against related measurements, mostly on supported sheets or bulk crystals, r²SCAN+rVV10 missed two of our marks. Taking a top under the free atom's energy plus 0.3 eV as passable, it gave 4 of 5 reported outcomes (3 of them inferred with DFT's help), but not the only one that was blocked, Au at bilayer silica. For K on graphene it gave a binding 46% (0.46 eV) stronger, and a height just over 7% lower, than those on graphite, against marks of 25% and 7%. It met our marks on 6 bond lengths in graphene's holes (1.2% off on average; 4 are EXAFS fits of N-doped carbon powders) and on adatoms' sites and magnetism (5 of 6 right, but not Co's site).", "known_errors": "The search can miss a lower path or minimum. A second one, with other random starts and twice the effort, moved 5 of 58 random cases' barriers by over 0.1 eV: one down by 0.4 eV (53%), and four up by 8 to 14%. Another learned potential led DFT to a barrier over 0.1 eV lower in 2 of 27 (by 4 to 5%), and to such a deeper minimum in 1 of 28 (by 7% of its binding). Cells about twice as large moved 10 barriers by 0.05 eV on average (1.5% of their mean, but 45% of the smallest), and their binding energies by up to 7%, though the cases that depend most on the k-mesh weren't among them. In 4 cases VASP, on the same structures, differed by up to 0.02 eV in the barrier (at most 8%) and up to 0.13 eV in the binding energy (29% of that one).", "definitions": "A minimum counts if the guest has pulled none of the sheet's atoms from its place and lies within 3.1 Å of the defect's axis, or else only where no other was found. A landing is the lowest such one that an atom dropped from that side relaxed into, which can lie within the sheet, or at which the proposed paths stopped at over 0.5 Å from the middle on that side, if the way from there has the same top. A barrier is the path's top over that landing, so it leaves out the energy to get away again afterwards. The binding energy is the free atom's and the empty sheet's, less that of the deepest minimum that counts, which needn't lie on the path. A height is over the sheet's middle plane, as that lies about the atom. The solid metal is fcc Au.", "empty_sheet": {"cell": "N36B35", "unstrained_lattice_constant_A": 2.499, "faces_are_alike": true, "widest_straight_channel_radius_to_the_nuclei_A": 1.67, "buckling_A": 0.0, "cell_moment_muB": {"r²SCAN+rVV10": 1.0, "HSE06+rVV10": 1.0, "rev-vdW-DF2": 1.0, "RPBE": 1.0}, "highest_filled_and_lowest_empty_level_from_the_upper_vacuum_eV": {"r²SCAN+rVV10": [-6.12, -4.8], "HSE06+rVV10": [-6.67, -4.45]}, "about": "This is the lowest form that was found from starts near the plain cut. One whose atoms have hopped to other sites could be lower.", "largest_move_as_the_opening_relaxed_A": 0.23}, "free_atom_moment_muB": {"r²SCAN+rVV10": 1.0, "HSE06+rVV10": 1.0, "rev-vdW-DF2": 1.0, "RPBE": 1.0}, "outcome": "In r²SCAN+rVV10 the cell's moment is 2 μB at the upper landing and 0 at the top, so the barrier assumes that the spin changes freely on the way. In r²SCAN+rVV10 the opening holds the atom 3.4 eV more tightly than the perfect sheet does, so getting away costs more than passing.", "energies": {"barrier_from_above_eV": {"r²SCAN+rVV10": 0.77, "HSE06+rVV10": 0.74, "rev-vdW-DF2": 0.65, "RPBE": 0.73}, "binding_energy_eV": {"r²SCAN+rVV10": 3.99, "HSE06+rVV10": 3.92, "rev-vdW-DF2": 3.93, "RPBE": 2.94}, "top_over_the_free_atom_eV": {"r²SCAN+rVV10": -3.22, "HSE06+rVV10": -3.18, "rev-vdW-DF2": -3.28, "RPBE": -2.21}, "deepest_minimum_over_the_solid_metal_eV": {"r²SCAN+rVV10": -0.17}, "top_over_the_solid_metal_eV": {"r²SCAN+rVV10": 0.59}, "deepest_minimum_over_an_adatom_on_the_perfect_sheet_eV": {"r²SCAN+rVV10": -3.41, "HSE06+rVV10": -3.56, "rev-vdW-DF2": -3.53, "RPBE": -3.1}, "top_over_an_adatom_on_the_perfect_sheet_eV": {"r²SCAN+rVV10": -2.64, "HSE06+rVV10": -2.82, "rev-vdW-DF2": -2.88, "RPBE": -2.38}}, "agreement": {"barrier_from_above": "The 4 functionals span 0.12 eV (16% of r²SCAN+rVV10's value), and agree on the sign.", "binding_energy": "The 4 functionals span 1.05 eV (26% of r²SCAN+rVV10's value), and agree on the sign.", "top_over_the_free_atom": "The 4 functionals span 1.07 eV (33% of r²SCAN+rVV10's value), and agree on the sign."}, "rates": {"about": "log₁₀ of the passages a second of an atom at the upper landing, by Arrhenius's law with an assumed, and not calculated, attempt frequency of 10¹³ per second. It leaves out getting away on the far side, and the atom's leaving by easier ways.", "at_100_C": {"r²SCAN+rVV10": 2.6, "HSE06+rVV10": 3.0, "rev-vdW-DF2": 4.2, "RPBE": 3.1, "spread_in_decades": 1.6}, "at_400_C": {"r²SCAN+rVV10": 7.2, "HSE06+rVV10": 7.5, "rev-vdW-DF2": 8.1, "RPBE": 7.5, "spread_in_decades": 0.9}}, "landing_from_above": {"height_A": 1.25, "nearest_neighbours_A": {"N": [2.03, 2.03, 2.03]}, "guest_hirshfeld_moment_muB": 0.78, "guest_bader_charge_e": 0.73, "largest_move_of_a_sheet_atom_A": 0.4, "cell_moment_muB": {"r²SCAN+rVV10": 2.0, "HSE06+rVV10": 2.0, "rev-vdW-DF2": 2.0, "RPBE": 2.0}, "highest_filled_and_lowest_empty_level_from_the_upper_vacuum_eV": {"r²SCAN+rVV10": [-5.41, -3.92], "HSE06+rVV10": [-6.11, -3.64]}}, "top_of_the_path": {"height_A": 0.68, "nearest_neighbours_A": {"N": [1.92, 1.94, 1.96]}, "guest_hirshfeld_moment_muB": 0.0, "guest_bader_charge_e": 0.81, "largest_move_of_a_sheet_atom_A": 1.11, "cell_moment_muB": {"r²SCAN+rVV10": 0.0, "HSE06+rVV10": 0.0, "rev-vdW-DF2": 0.0, "RPBE": 0.0}, "highest_filled_and_lowest_empty_level_from_the_upper_vacuum_eV": {"r²SCAN+rVV10": [-5.41, -4.42], "HSE06+rVV10": [-6.09, -4.14]}, "energy_of_bending_the_sheet_alone_eV": 1.23}, "path": {"about": "From above to below, in r²SCAN+rVV10. Energies count from the landing from above, and the images' include the smearing's entropy.", "steps": [{"minimum_eV": 0.0, "height_A": 1.25, "nearest_neighbours_A": {"N": [2.03, 2.03, 2.03]}}, {"hop": "climbed", "top_eV": 0.77, "images_height_A": [1.25, 0.68, 0.17, -0.25, -0.9, -1.25], "images_eV": [0.0, 0.77, 0.67, 0.69, 0.65, 0.0], "images_cell_moment_muB": [2.0, 0.0, 0.0, 0.0, 2.0, 2.0]}, {"minimum_eV": 0.0, "height_A": -1.25, "nearest_neighbours_A": {"N": [2.03, 2.03, 2.03]}}], "crosses_this_far_from_the_axis_A": 0.3}, "structures": {"about": "Cartesian positions in Å, from r²SCAN+rVV10, of the guest and of 24 of the sheet's atoms about its way.", "cell": [[15.296, 0.0, 0.0], [-7.648, 13.247, 0.0], [0.0, 0.0, 14.0]], "empty": ["N 1.46 -0.86 0.00", "B -1.32 2.24 0.00", "N -0.01 1.70 0.00", "N -1.29 3.72 0.00", "B 1.28 -2.26 0.00", "N 2.58 -2.98 0.00", "B 2.58 0.01 0.00", "N 3.86 -0.75 0.00", "B 1.30 2.23 0.00", "N 2.56 1.48 0.00", "B 0.00 4.44 0.00", "N 1.28 3.71 0.00", "B 3.84 -2.22 0.00", "B 3.83 2.21 0.00", "N -3.85 -0.74 0.00", "B -3.83 -2.21 0.00", "N -2.57 -2.96 0.00", "B -2.58 0.03 0.00", "N -1.45 -0.84 0.00", "B -3.84 2.22 0.00", "N -2.57 1.49 0.00", "B 0.00 -4.44 0.00", "B -1.27 -2.25 0.00", "N 0.00 -2.97 0.00"], "landing_from_above": ["Au 0.00 0.00 1.45", "N 1.50 -0.87 0.40", "B -1.30 2.28 0.16", "N 0.00 1.73 0.40", "N -1.29 3.73 -0.02", "B 1.32 -2.27 0.17", "N 2.58 -2.98 -0.01", "B 2.62 -0.01 0.17", "N 3.88 -0.74 -0.01", "B 1.30 2.28 0.16", "N 2.56 1.48 0.13", "B 0.00 4.44 -0.03", "N 1.29 3.73 -0.02", "B 3.85 -2.22 -0.03", "B 3.83 2.21 0.02", "N -3.88 -0.74 -0.02", "B -3.85 -2.22 -0.03", "N -2.58 -2.98 -0.01", "B -2.62 -0.01 0.16", "N -1.50 -0.87 0.40", "B -3.83 2.21 0.02", "N -2.56 1.48 0.13", "B 0.00 -4.43 0.02", "B -1.32 -2.27 0.16", "N 0.00 -2.96 0.13"], "top_of_the_path": ["Au 0.14 0.09 0.92", "N 1.71 -1.07 1.06", "B -1.37 2.34 -0.08", "N -0.10 1.76 -0.01", "N -1.33 3.78 -0.15", "B 1.42 -2.33 0.46", "N 2.62 -3.02 0.02", "B 2.67 -0.13 0.46", "N 3.90 -0.78 0.07", "B 1.25 2.27 0.06", "N 2.51 1.42 0.25", "B -0.02 4.46 -0.11", "N 1.27 3.73 -0.05", "B 3.88 -2.26 0.00", "B 3.79 2.18 0.11", "N -3.86 -0.73 -0.04", "B -3.83 -2.20 -0.01", "N -2.55 -2.95 0.06", "B -2.62 0.04 0.05", "N -1.46 -0.79 0.26", "B -3.87 2.24 -0.08", "N -2.60 1.52 -0.04", "B 0.01 -4.41 0.10", "B -1.27 -2.24 0.22", "N 0.04 -2.95 0.29"]}, "run_times": ["relaxation with r²SCAN+rVV10 in our DFT code (2 atoms): 4 s on 8 vCPUs (AMD EPYC).", "starting structures, relaxed by the learned potential PET-MAD-S 1.6 (71 atoms): 70 s on 4 vCPUs (AMD EPYC).", "r²SCAN+rVV10 relaxations in our DFT code, with searches for lower electronic states, 17 runs (71 to 72 atoms): 91 to 482 s each on 16 vCPUs (AMD EPYC, Intel Xeon).", "a search for resting places and paths, by the learned potential PET-MAD-S 1.6 (72 atoms): 388 s on 8 vCPUs (AMD EPYC).", "r²SCAN+rVV10 climbing elastic band in our DFT code, with a search for lower electronic states at its top (72 atoms): 472 s on 16 vCPUs (AMD EPYC).", "single points in our DFT code, with searches for lower electronic states, by r²SCAN+rVV10, rev-vdW-DF2, RPBE, 4 runs (1 to 72 atoms): 49 to 234 s each on 16 vCPUs (AMD EPYC, Intel Xeon).", "HSE06+rVV10 single point in our DFT code, started from r²SCAN+rVV10's, with searches for lower electronic states, 2 runs (72 atoms): 22 to 28 s each on one H100.", "single points in our DFT code, with searches for lower electronic states, by r²SCAN+rVV10 (71 atoms): 57 s on 16 vCPUs (AMD EPYC).", "HSE06+rVV10 single point in our DFT code, started from r²SCAN+rVV10's, with searches for lower electronic states, 2 runs (1 to 71 atoms): 19 to 20 s each on one H200.", "r²SCAN+rVV10 relaxation of the solid metal in our DFT code (1 atoms): 14 s on 8 vCPUs (AMD EPYC)."]}